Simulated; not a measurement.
{"formula": "Tb5S7", "space_group": "C2/m", "property": "optical response and colour of a metal", "method": {"name": "r²SCAN", "program": "our DFT code", "known_error": "In our tests on 21 metals, its reflectance near 633 nm missed the measured one by 4 percentage points in the median, but by 19 to 28 in copper, TiN and AuAl₂, and in an earlier test by 38 in VN."}, "notes": ["The spectrum is that of independent particles, without local fields or spin–orbit coupling. The free electrons' damping isn't calculated, but taken as 0.1 eV. The transitions between bands are smeared by 0.1 eV, and their lifetimes, which would smooth peaks and dips, are left out.", "A reflectance is a flat surface's at normal incidence, and the colour is that of its mirror reflection in daylight. They and ε are means over polarisations. The film is free-standing and has that mean ε, and the sunlight is AM1.5G. The sphere is far smaller than the wavelength, and a value for a range is a mean over photon energy. The dip is the lowest clear local minimum from 390 to 750 nm, and its place is only rough.", "The 4f electrons of Tb are held in the core, so every transition from or to them is missing.", "The lowest plasmon is taken as the first energy at which ε₁ rises through zero with an ε₂ under 2, or under 5 if that zero is sharp. The strongest peak of energy loss can lie far higher.", "The remaining notes are on the crystal's structure and ground state.", "Tb is calculated as trivalent, with its 4f electrons held in the core, so their moment and levels are left out. Its PAW file is pslibrary's, regenerated with an added f projector that was set by agreement with VASP."], "values": {"unscreened_plasma_energy_of_free_electrons_eV": 2.19, "least_unscreened_plasma_energy_over_polarisations_eV": 0.97, "polarisation_of_plasmon_and_onset": "in the direction in which the crystal conducts best", "lowest_plasmon_eV": 1.25, "interband_onset_eV": null, "width_of_clear_window_above_plasmon_eV": 0.23, "reflectance_percent": {"450 nm": 20, "550 nm": 15, "633 nm": 14, "650 nm": 14}, "permittivity_at_633_nm": {"ε1": 4.3, "ε2": 1.2}, "dip_in_reflectance": {"wavelength_nm": 630, "reflectance_percent": 14}, "interband_ε2": {"0.5 eV": 1.4, "0.75 eV": 3.7, "1 eV": 4.4, "1.25 eV": 3.5, "1.5 eV": 2.6, "2 eV": 1.1, "3 eV": 0.52, "5 eV": 7.8}, "colour_CIELAB": {"L*": 46, "a*": 0, "b*": -9, "C*": 9}, "sunlight_absorbed_by_an_opaque_piece_percent": 77, "daylight_through_a_10_nm_film_percent": 88, "width_of_hyperbolic_range_eV": 0.61, "absorption_of_a_small_sphere_in_water_um2_per_um3": {"400 to 700 nm": 2.4, "700 to 1350 nm": 11}, "mean_interband_ε2_from_800_to_2500_nm": 3.3}, "structure": {"cell": {"a": 12.893, "b": 3.821, "c": 11.633, "beta": 104.68}, "sites": [["Tb", "2a", 0, 0, 0], ["Tb", "4i", 0.1118, 0, 0.4213], ["Tb", "4i", 0.3003, 0, 0.1882], ["S", "2d", 0, 0.5, 0.5], ["S", "4i", 0.0417, 0, 0.785], ["S", "4i", 0.2592, 0, 0.6475], ["S", "4i", 0.3409, 0, 0.9488]], "relaxed_in": "r²SCAN", "starting_structure": "a calculated one from the Materials Project"}, "ground_state": {"method": "r²SCAN", "program": "our DFT code", "energy_above_hull_meV_per_atom": 0, "magnetic_order_without_4f_moments": "none"}, "notes_on_the_results": {"notes": ["The free electrons' plasma energy is 2.19 eV (3.3 along b, 1.5 at 10° from a and 1.0 at 25° from c). The plasmon is given for light polarised in the direction in which the crystal conducts best. With the transitions between bands, the lowest plasmon lies at 1.25 eV, where that polarisation's ε₁ rises through zero and ε₂, with the free electrons' part, is 1.3.", "Up to 8 eV, the mean ε₂ of the transitions between bands has local peaks of 4.4 at 1.0 eV, 8.4 at 4.8 eV and 8.7 at 5.9 eV. For light polarised in the direction in which the crystal conducts best, the ε₂ of the transitions between bands is already over 1 at 0.3 eV, the lowest energy that is looked at, so no onset is given. But it falls under 1 higher up. Counting only energies below 5 eV, it stays there longest from 1.89 eV, and that stretch ends at 3.21 eV. It stays under 1 from the plasmon up to 1.48 eV, which is a clear window of 0.23 eV.", "At 633 nm, depending on the polarisation, the reflectance runs from 11 to 17%, a contrast of 7 points by the unrounded values.", "Between 0.5 and 5 eV, a small sphere of it in water absorbs with its most prominent peak at 1.02 eV, where its cross-section for each volume is 29 μm² per μm³ and ε is −3.4 + 1.5i for the polarisation that absorbs most. The sphere's plasmon needs ε₁ near −3.5 and a small ε₂.", "From 0.39 eV to 1.00 eV the crystal is hyperbolic: ε₁ is negative for one polarisation and positive for another, and in both larger in size than ε₂. The loss matters least at 0.50 eV, where ε is −36 + 9.2i along b and 7.8 + 2.4i at 40° from c. Its lower end is set by the positive ε₁, and just beyond it ε is 2.7 + 3.0i at 43° from c. Its upper end is set by the positive ε₁, and just beyond it ε is 9.6 + 10i along a."]}, "run_times": {"this_property": ["Our DFT code, r²SCAN single point with independent-particle optics (12 atoms, 225 k-points, 103 empty bands): 11 min on 16 vCPUs (AMD EPYC)."]}}